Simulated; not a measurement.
{"formula": "CuNpCl6", "space_group": "C2/m", "property": "magnetic ground state among collinear orders", "method": {"name": "r²SCAN+rVV10", "program": "dft", "known_error": "On compounds of Ce, Yb and the actinides in our tests, it told rightly whether a magnet has a net moment or is an antiferromagnet in 29 of 41, and gave moments to 30 of 43 that have no magnetic order."}, "notes": ["The moments are spins alone, and a site's is that within a sphere whose radius is about 0.4 of its atom's shortest bond.", "A label such as Cl1 counts that element's sites, in the structure's order.", "The values with spin–orbit coupling rest on a further run, with no atom moved and the spins started along c. All the others leave it out. A small change in an actinide's spin doesn't show that the coupling matters little.", "r²SCAN binds monovalent Cu in halides too weakly against divalent Cu and the metal, by 0.3 to 0.5 eV for each Cu atom in our tests against measurement. So it makes the real CuCl, CuBr and CuI unstable, and halides with less Cu too stable.", "A partly filled 5f shell has several states in r²SCAN, and a calculation can end in one that is up to 0.1 eV per atom above the lowest, with another gap and another ranking of the magnetic orders.", "The moments on neptunium are the spins alone, without the orbital moment, which opposes the spin and is usually as large or larger. The real moments on neptunium, and their order, may be quite different, or they may vanish.", "r²SCAN puts the filled 5f levels of neptunium too high and the empty ones too low, so the real gap may be much wider than r²SCAN's, as it was by 1.5 to 2 eV in our tests of three dioxides.", "With spin–orbit coupling a gap in r²SCAN+rVV10 is usually too narrow, so it needn't be nearer the real one than the gap without."], "caution": "Some of these results are doubtful; see the notes after them.", "values": {"magnetic_order": "ferrimagnetic", "kind_of_order_is_decided_in_this_method": true, "net_moment_μB_per_formula_unit": 2.0, "magnetisation_T": 0.11, "site_moments_μB": {"Cu": -0.56, "Np": 2.81, "Cl1": -0.04, "Cl2": -0.1}, "with_spin_orbit": {"sizes_of_spin_moments_μB": {"Cu": 0.55, "Np": 2.66}, "net_spin_moment_μB_per_formula_unit": 1.88}, "without_it_on_the_same_k_points": {"sizes_of_spin_moments_μB": {"Cu": 0.56, "Np": 2.81}, "net_spin_moment_μB_per_formula_unit": 2.0}, "list_of_orders": [{"order": "the ground state's order (spins opposed in all of the Cu–Np pairs at 3.64 Å, all at 5.30 Å and none of the Cu–Cu pairs at 6.21 Å)", "energy_meV_per_magnetic_atom": 0}, {"order": "spins opposed in all of the Cu–Np pairs at 3.64 Å, all at 5.30 Å and all of the Cu–Cu pairs at 6.21 Å", "energy_meV_per_magnetic_atom": 1.4}, {"order": "spins opposed in all of the Cu–Np pairs at 3.64 Å, none at 5.30 Å and half of the Cu–Cu pairs at 6.21 Å", "energy_meV_per_magnetic_atom": 3.8}]}, "structure": {"cell": {"a": 6.425, "b": 10.627, "c": 6.425, "beta": 111.05}, "sites": [["Cu", "2a", 0, 0, 0], ["Np", "2d", 0, 0.5, 0.5], ["Cl", "4i", 0.2648, 0, 0.743], ["Cl", "8j", 0.2157, 0.1585, 0.2243]], "relaxed_in": "r²SCAN+rVV10", "starting_structure": "a calculated one from the Alexandria database"}, "ground_state": {"method": "r²SCAN+rVV10", "program": "dft", "energy_above_hull_meV_per_atom": 31}, "notes_on_the_results": {"notes": ["By their coarse meshes of k-points, the list's energies can be several meV off.", "Spins are opposed in all of the Cu–Np pairs at 3.64 Å. The pairs that Cl bridges at over 140° are Cu–Cl–Np at 5.30 Å (179°), all opposed.", "This is the lowest state found from 16 collinear starts. The list's distances and energies, per Cu or Np atom, are from rougher runs with fewer k-points, on the structure relaxed from parallel spins. Some spins of a parallel start turned over by themselves, so there is no relaxed parallel state to compare with. The list leaves out further states, from +17.7 up."]}}